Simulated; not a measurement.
{"formula": "RbNbBr6", "space_group": "F-43m", "property": "refractive index and optical absorption", "method": {"name": "r²SCAN+rVV10 by independent particles, moved to HSE06's gap, without excitons, local fields, phonons or spin–orbit coupling", "program": "dft", "known_error": "In our tests on 54 crystals with direct gaps over 1.2 eV, it missed the refractive index measured below the gap by 3% on average, while Abbe numbers were about a quarter too high, and absorption near the edge was often only half the measured."}, "notes": ["The onsets share the error of HSE06's gap. We have no test on such crystals, and in our tests on other compounds of early transition metals HSE06 was usually wider than the measured gap, mostly an edge of absorption, by 0.4 to 1.0 eV.", "The remaining notes are on the crystal's structure and ground state.", "The gap of a halide in r²SCAN+rVV10 is typically 25 to 35% too narrow, by our tests."], "caution": "Some of these results are doubtful; see the notes after them.", "structure": {"cell": {"a": 10.413}, "sites": [["Rb", "4a", 0, 0, 0], ["Nb", "4c", 0.25, 0.25, 0.25], ["Br", "24g", 0.0073, 0.25, 0.25]], "relaxed_in": "r²SCAN+rVV10", "starting_structure": "a calculated one, made by putting other elements into a structure from the Materials Project or the Crystallography Open Database and relaxing it with the learned potential PET-OMat"}, "values": {"refractive_index_at_long_wavelengths": 2.15, "electronic_permittivity": 4.64, "refractive_index_at_589_nm": 2.5, "abbe_number": null, "onset_of_direct_absorption_at_1_per_μm_eV": 2.33, "onset_above_band_gap_eV": 0.13, "onset_of_direct_absorption_at_10_per_μm_eV": 2.69, "direct_absorption_at_589_nm_per_μm": 0, "efficiency_of_an_ideal_solar_cell_0.5_μm_thick_by_direct_absorption_percent": 15.0}, "ground_state": {"method": "r²SCAN+rVV10", "program": "dft", "energy_above_hull_meV_per_atom": 30, "magnetic_order": "none"}, "notes_on_the_results": {"notes": ["Every transition is moved up by 0.68 eV, which makes the least direct gap 2.22 eV, as in HSE06. That is also its band gap, to within 0.02 eV.", "The transition across r²SCAN+rVV10's least direct gap, at X, is forbidden or nearly so: its Kane energy 2|p|²/m is under 0.01 eV. The first transition at that point whose mean Kane energy is 1 eV or more lies 0.58 eV higher.", "Up to 9 eV, the mean ε₂, smoothed by 0.1 eV, has peaks of 9.9 at 2.9 eV, 3.7 at 5.9 eV and 2.8 at 7.3 eV.", "The index rises by 0.5937 from 656 to 486 nm, for an Abbe number of 2.5, which doesn't count, since the crystal absorbs at or near those wavelengths.", "Sunlight (AM1.5G) offers 10.5 mA/cm² above the band gap of 2.21 eV, of which a film 500 nm thick on a mirror, with no reflection at its front, absorbs 8.6. With only the radiative loss of a perfect absorber with that gap, a film's efficiency would be 15.0%.", "Spin–orbit coupling, which is left out, narrows the band gap by 0.09 eV, and may move the onsets by as much.", "The remaining notes are on the crystal's structure and ground state.", "The crystal lies 30 meV per atom above another structure of this formula, one built by analogy with a form of RbNbCl₆, in space group C2/c."]}, "run_times": {"this_property": ["HSE06 single point with band energies (8 atoms, 3×3×3 k-mesh, bands at 3 k-points): 16 s on 16 vCPUs (Intel Xeon).", "r²SCAN+rVV10 single point with independent-particle optics (8 atoms, 4×4×4 k-mesh, 86 bands, k·p interpolation between the k-points): 22 s on 4 vCPUs (AMD EPYC).", "r²SCAN+rVV10 single point with independent-particle optics (8 atoms, 4×4×4 k-mesh, 1 k-point for the optics, 22 empty bands): 15 s on 4 vCPUs (AMD EPYC).", "Together these used 6.7 vCPU-minutes."]}}